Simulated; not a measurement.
{"formula": "Na3MoO4Cl", "space_group": "P4/nmm", "property": "band gap", "method": {"name": "HSE06, without phonons or spin–orbit coupling, but for the values that name the coupling", "program": "dft"}, "structure": {"origin_choice": 2, "cell": {"a": 7.456, "c": 5.304}, "sites": [["Na", "2c", 0.25, 0.25, 0.3566], ["Na", "4d", 0, 0, 0], ["Mo", "2b", 0.75, 0.25, 0.5], ["O", "8i", 0.25, 0.5602, 0.299], ["Cl", "2c", 0.25, 0.25, 0.8415]], "relaxed_in": "r²SCAN", "starting_structure": "a measured one from the Crystallography Open Database"}, "values": {"band_gap_eV": 5.88, "gap_type": "indirect, but nearly direct", "valence_top_at": "R", "conduction_bottom_at": "Γ", "least_direct_gap_eV": 5.91, "least_direct_gap_at": "Γ", "band_gap_with_spin_orbit_eV": 5.87}, "ground_state": {"method": "r²SCAN", "program": "dft", "energy_above_hull_meV_per_atom": 1, "band_gap_eV": 4.8, "magnetic_order": "none"}, "notes_on_the_results": {"notes": ["The gap with spin–orbit coupling is HSE06's, less the 0.01 eV that the coupling takes from the gap in r²SCAN on this structure."], "on_the_method": {"known_error": "In our tests on 35 oxides of early transition metals to which it gave over 4 eV, HSE06's gap was always wider than the measured one, mostly an edge of absorption, by 1.0 eV on average."}}, "run_times": {"this_property": ["HSE06 single point with band energies (18 atoms, 16 k-points, bands at 1 k-point): 20 s on 16 vCPUs (Intel Xeon).", "r²SCAN+SOC single point with band energies (18 atoms, 45 k-points, with a search for the band edges over many further k-points): 14 s on 16 vCPUs (Intel Xeon).", "Together these used 9.1 vCPU-minutes.", "Of these, the runs added for a study of the band edges with spin–orbit coupling (methods run: r²SCAN+SOC) used 3.7 vCPU-minutes.", "A calculation may also rest on runs that weren't added for it."]}}